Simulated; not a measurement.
{"formula": "Y2Ru3Al", "space_group": "P6_3/mmc", "property": "magnetic moments under pressure", "method": {"name": "r²SCAN, from cells of slightly less and more volume with the shape and atoms relaxed, at 0 K", "program": "dft", "known_error": "In our tests of r²SCAN on three strongly magnetic metals, the net moment's fall with pressure was within 12% of the measured one in two of them, but three times too small in YFe₂, and in 29 crystals whose d ln m/d ln V was 1 or more, another meta-GGA found no magnetic order in half, and typically differed by a factor of two in the rest."}, "notes": ["The remaining notes are on the crystal's structure and ground state.", "r²SCAN can give a metal moments that are too large, or that the real one lacks, and can choose the wrong order."], "caution": "The crystal's structure or ground state is in some doubt; see the notes after the results.", "structure": {"cell": {"a": 5.427, "c": 8.484}, "sites": [["Y", "4f", "1/3", "2/3", 0.0663], ["Ru", "6h", 0.8294, 0.6588, 0.25], ["Al", "2a", 0, 0, 0]], "relaxed_in": "r²SCAN", "starting_structure": "a calculated one from the Open Quantum Materials Database"}, "values": {"log_moment_slope_with_log_volume": 1.99, "hydrostatic_bulk_modulus_GPa": 141}, "ground_state": {"method": "r²SCAN", "program": "dft", "energy_above_hull_meV_per_atom": 0, "magnetic_order": "ferromagnetic"}, "notes_on_the_results": {"notes": ["With 2% less and more volume (steps of 0.02 in ln V), and the shape and atoms relaxed, in the same magnetic order, the pressure changes by +2.93 and −2.70 GPa, which is a bulk modulus of 141 GPa. Each 1% of volume changes a by 0.30% and c by 0.40%.", "The integral of the spin density's size, which is 0.54 μB per atom, changes by −3.92% when squeezed and by +4.02% when stretched, so d ln m/d ln V is 1.99. The net moment changes by −0.054 and +0.051 μB per formula unit.", "The remaining notes are on the crystal's structure and ground state.", "The ground state leaves out spin–orbit coupling, which is strong on Ru, and can change or remove the moments, and with them the order and any gap."]}, "run_times": {"this_property": ["r²SCAN relaxation in a fixed cell, 5 runs (12 atoms, 486 k-points, spin-polarised): from 12 s (2 steps) to 31 s (3 steps) on 16 vCPUs, summing to 95 s."]}}